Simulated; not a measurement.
{"formula": "BaAg2SiTeSe3", "space_group": "P1", "property": "refractive index and optical absorption", "method": {"name": "r²SCAN+rVV10 by independent particles, moved to HSE06's gap, without excitons, local fields, phonons or spin–orbit coupling", "program": "dft", "known_error": "In our tests on 54 crystals with direct gaps over 1.2 eV, it missed the refractive index measured below the gap by 3% on average, while Abbe numbers were about a quarter too high, and absorption near the edge was often only half the measured."}, "notes": ["If p, d or f levels of Te form a band edge, spin–orbit coupling mixes them, which can brighten a weak or forbidden transition, though not one that parity forbids, and can shrink the spread between polarisations.", "The onsets share the error of HSE06's gap. In our tests on 80 compounds of Cu or Ag, HSE06 missed the measured gap by 0.35 eV on average, and was usually too narrow.", "Coordinates of k are in the reciprocal axes of the conventional cell.", "The remaining notes are on the crystal's structure and ground state.", "r²SCAN+rVV10 puts Cu's and Ag's filled d levels too high, so such a compound's gap is typically 0.6 to 1.1 eV too narrow, and can close."], "caution": "Some of these results are doubtful; see the notes after them.", "values": {"refractive_index_at_long_wavelengths": 2.65, "electronic_permittivity": 7.03, "refractive_index_at_589_nm": 2.93, "refractive_index_at_589_nm_by_polarisation": {"at 39° from a": 2.76, "at 33° from b": 2.96, "at 48° from c": 3.05}, "birefringence_at_long_wavelengths": 0.193, "birefringence_at_589_nm": 0.289, "abbe_number": null, "onset_of_direct_absorption_at_1_per_μm_eV": 2.29, "onset_above_band_gap_eV": 1.14, "onset_of_direct_absorption_at_10_per_μm_eV": 2.93, "direct_absorption_at_589_nm_per_μm": 0.59, "efficiency_of_an_ideal_solar_cell_0.5_μm_thick_by_direct_absorption_percent": 11.6}, "structure": {"cell": {"a": 6.486, "b": 6.527, "c": 6.603, "alpha": 112.45, "beta": 113.89, "gamma": 100.4}, "sites": [["Ag", "1a", 0, 0, 0], ["Ag", "1a", 0.3846, 0.3573, 0.0105], ["Ba", "1a", 0.1792, 0.6834, 0.4757], ["Si", "1a", 0.7183, 0.2119, 0.5235], ["Te", "1a", 0.3687, 0.8452, 0.1122], ["Se", "1a", 0.0603, 0.1792, 0.5204], ["Se", "1a", 0.6696, 0.544, 0.5099], ["Se", "1a", 0.7223, 0.2203, 0.874]], "relaxed_in": "r²SCAN+rVV10", "starting_structure": "a calculated one from the Open Quantum Materials Database"}, "ground_state": {"method": "r²SCAN+rVV10", "program": "dft", "energy_above_hull_meV_per_atom": 42, "magnetic_order": "none"}, "notes_on_the_results": {"notes": ["Every transition is moved up by 0.45 eV, which makes the least direct gap 1.14 eV, as in HSE06. That is also its band gap.", "The transition across r²SCAN+rVV10's least direct gap, at the zone-boundary point k = (0.5, 0.5, −0.5), is weak: its Kane energy 2|p|²/m is 0.07 eV, as a mean over polarisations. The first transition at that point whose mean Kane energy is 1 eV or more lies 1.63 eV higher.", "Direct absorption that is under 1 per μm, but can still matter in a thick piece, begins at the least direct gap of 1.14 eV.", "Some polarisation reaches 1 per μm at 2.09 eV, and at 2.53 eV all of them do, a spread of 0.44 eV. The first polarisation lies at 41° from c and the last at 35° from a, 90° apart.", "Up to 8 eV, the mean ε₂, smoothed, has peaks of 11 at 4.5 eV and 9.3 at 5.6 eV.", "Light of 589 nm lies above the direct gap, so the index there is the real part of a complex one, which we haven't tested and which can change fast with the wavelength. The mean index rises by 0.2718 from 656 to 486 nm, for an Abbe number of 7.1, which doesn't count, since the crystal absorbs at or near those wavelengths.", "Sunlight (AM1.5G) offers 42.8 mA/cm² above the band gap of 1.14 eV, of which a film 500 nm thick on a mirror, with no reflection at its front, absorbs 15.3. With only the radiative loss of a perfect absorber with that gap, a film's efficiency would be 11.6%."]}, "run_times": {"this_property": ["HSE06 single point with band energies (8 atoms, 80 k-points, bands at 3 k-points): 69 s on 16 vCPUs (AMD EPYC).", "HSE06 single point (8 atoms, 80 k-points): 6.1 min on 16 vCPUs (AMD EPYC).", "r²SCAN+rVV10 single point with independent-particle optics, 2 runs (8 atoms, 180 k-points): 26 s (1 k-point for the optics, 18 empty bands) and 3.4 min (45 empty bands) on 16 vCPUs (AMD EPYC).", "Together these used 3.0 vCPU-hours."]}}